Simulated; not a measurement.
{"formula": "Mg3Sn(CO3)4", "space_group": "R32", "property": "Bader charges", "method": {"name": "r²SCAN, with Bader's analysis of the density", "program": "our DFT code", "known_error": "In our tests on over 100 crystals, our DFT code's and VASP's mean charges of an element differed by 0.01 e in the median, and by about 0.3 e at most, in perchlorates, where our DFT code's match a calculation with all the electrons."}, "notes": ["A Bader charge is not an oxidation state: in a salt it's usually smaller, and in an alloy it also counts how the atoms share the space.", "Our own script averages the atoms' charges, and gives any maximum of the density on a bond between two like atoms of a non-metal or metalloid to those atoms.", "The values leave out spin–orbit coupling.", "The remaining notes are on the crystal's structure and ground state.", "The gap in r²SCAN is typically 20 to 30% too narrow, by our tests.", "With spin–orbit coupling a gap in r²SCAN is usually too narrow, so it needn't be nearer the real one than the gap without."], "structure": {"cell": {"a": 9.58, "c": 7.885}, "sites": [["Mg", "9d", 0.5465, 0, 0], ["Sn", "3a", 0, 0, 0], ["C", "3b", 0, 0, 0.5], ["C", "9e", 0.4536, 0, 0.5], ["O", "9e", 0.5884, 0, 0.5], ["O", "9e", 0.8655, 0, 0.5], ["O", "18f", 0.0113, 0.2122, 0.1902]], "relaxed_in": "r²SCAN", "starting_structure": "a calculated one from the Alexandria database"}, "values": {"mean_charges_e": {"Mg": 1.79, "Sn": 1.58, "C": 2.39, "O": -1.38}, "mean_basin_volumes_Å3": {"Mg": 4.7, "Sn": 18.1, "C": 2.9, "O": 13.8}}, "ground_state": {"method": "r²SCAN", "program": "our DFT code", "energy_above_hull_meV_per_atom": 59, "magnetic_order": "none"}, "run_times": {"this_property": ["Our DFT code, r²SCAN single point with Bader charges (20 atoms, 176 k-points): 25 s on 4 vCPUs (AMD EPYC)."]}}